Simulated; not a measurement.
{"formula": "ZnMnSnF6", "space_group": "P-31c", "property": "magnetocrystalline anisotropy and orbital moments", "method": {"name": "r²SCAN with spin–orbit coupling, in the projected form, by second variation", "program": "dft", "known_error": "On insulators with first-row d³ or high-spin d⁵ ions in our tests, it missed the measured anisotropy by up to 0.35 meV per magnetic atom. On eight of those in the DFT code, second variation missed by up to 0.13 meV, which was half of that crystal's measured value, and gave the wrong sign for one with a tiny anisotropy. r²SCAN has no unique form for spins that can tilt. On 60 random magnets with small cells, in the DFT code but with older PAW data and coarser k-meshes, the spin–orbit part in its multicollinear form, which we trust less, differed from the projected form's by a median of 21%, and had the other sign for 6. In the projected form, second variation came within 10% of self-consistent runs for 56 of the 58 of those that had both."}, "notes": ["These values belong to the calculated collinear order, which may well not be the real one, and another order would have others.", "The anisotropy is for 0 K, and includes the dipolar energy. We haven't tested the orbital moments against measurements.", "The remaining notes are on the crystal's structure and ground state.", "In our tests on five chlorides and bromides, the gap in r²SCAN with a U was up to 1.5 eV too narrow. We have tested no fluoride, whose gap may be several eV too narrow.", "r²SCAN+U can choose the wrong magnetic order, or give one to a crystal that really has none."], "caution": "Some of these results are doubtful; see the notes after them.", "values": {"anisotropy_constant_MJ_per_m3": -0.015, "anisotropy_energy_meV_per_magnetic_atom": -0.013, "easy_plane_at_right_angles_to": "c", "direction_is_clear_of_the_known_error": false, "spin_magnetisation_T": 0.45, "orbital_moments_μB": {"spins along c": {"Mn": 0.002}, "spins along [1 −1 0]": {"Mn": 0.002}}}, "structure": {"cell": {"a": 5.462, "c": 10.104}, "sites": [["Zn", "2c", "1/3", "2/3", 0.25], ["Mn", "2d", "2/3", "1/3", 0.25], ["Sn", "2b", 0, 0, 0], ["F", "12i", 0.0118, 0.3645, 0.1401]], "relaxed_in": "r²SCAN+U (U = 1.7 eV on Mn)", "starting_structure": "a calculated one from the Alexandria database"}, "ground_state": {"method": "r²SCAN+U", "program": "dft", "energy_above_hull_meV_per_atom": 58, "magnetic_order": "ferromagnetic", "kind_of_order_is_decided_in_this_method": false}, "notes_on_the_results": {"notes": ["Spin–orbit coupling is added to the collinear state by second variation. In r²SCAN the spin moments within atomic spheres are Mn 4.25, F 0.03 μB. This calculation leaves out the U, so its moments and gap differ from the ground state's. Without spin–orbit coupling, and on a rough k-mesh, the gap is about 2.7 eV.", "The spins come out lying in the plane at right angles to c. Along c they cost 0.0126 meV per magnetic atom more, so K = −0.0155 MJ/m³. K is less than semilocal functionals usually miss by in an insulator, so which direction is easier isn't settled.", "In meV per magnetic atom, the energy along [1 −1 0] less that along c is made of −0.0035 from spin–orbit coupling in second variation and −0.0091 from the dipolar fields between the atoms (without a sample's shape). Half the change in each element's spin–orbit energy is Zn −0.0004, Mn −0.0052, Sn −0.0017, F +0.0035. That splits what two elements cause together equally between them, and would add up to the first part if second order were exact.", "Orbital moments are means over a site's atoms, projected on orthogonalised (Löwdin) atomic orbitals, in second variation, and positive where parallel to the atom's spin.", "The anisotropy field 2|K|/M would be 0.087 T, but no field, magnetic hardness or energy product is given as a value, since K's sign isn't settled.", "The dipolar part is summed over the spin density of the run without spin–orbit coupling. It leaves out each atom's field on itself, taking an atom to be all the points that lie nearest to it. With touching spheres as the atoms, it would be −0.0020 meV per magnetic atom, in place of −0.0091.", "In its projected form, r²SCAN sees the spin density only along the direction that is being tested, so a tilt of the spins away from that direction has no exchange field.", "The finest k-mesh has 384 points, with a smearing of 0.05 eV. The directions are compared by their free energies at that smearing. The PAW data and the cutoff, of 627 eV, are the defaults of the DFT code.", "The remaining notes are on the crystal's structure and ground state.", "The magnetic order is undecided, since the lowest states are too close to rank with confidence.", "The gap depends on the order: in r²SCAN+U and on the same k-points, another state, with opposed spins and no net moment, has a gap that is 0.27 eV wider."]}, "run_times": {"this_property": ["r²SCAN single point (18 atoms, 48 k-points, spin-polarised): 25 s on 4 vCPUs (Intel Xeon).", "NumPy and SciPy, dipolar sum over the spin density: 26 s on 4 vCPUs (Intel Xeon).", "r²SCAN single point with force-theorem magnetic anisotropy, continued from the converged state (18 atoms, 48 k-points, 384-point k-mesh for the non-self-consistent bands, spin-polarised): 3.8 min on 4 vCPUs (Intel Xeon).", "Together these used 19 vCPU-minutes."]}}